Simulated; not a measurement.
{"formula": "BiMoO4Br", "space_group": "C2/m", "property": "refractive index and optical absorption", "method": {"name": "r²SCAN by independent particles, moved to HSE06's gap, without excitons, local fields, phonons or spin–orbit coupling", "program": "dft", "known_error": "In our tests on 54 crystals with direct gaps over 1.2 eV, it missed the refractive index measured below the gap by 3% on average, while Abbe numbers were about a quarter too high, and absorption near the edge was often only half the measured."}, "notes": ["If p, d or f levels of Bi form a band edge, spin–orbit coupling mixes them, which can brighten a weak or forbidden transition, though not one that parity forbids, and can shrink the spread between polarisations.", "The onsets share the error of HSE06's gap. In our tests on 25 oxides of early transition metals to which it gave 2 to 4 eV, HSE06 missed the measured gap, mostly an edge of absorption, by 0.4 eV on average, and was usually too wide.", "Coordinates of k are in the reciprocal axes of the conventional cell.", "The remaining notes are on the crystal's structure and ground state.", "With spin–orbit coupling a gap in r²SCAN is usually too narrow, so it needn't be nearer the real one than the gap without."], "caution": "Some of these results are doubtful; see the notes after them.", "structure": {"cell": {"a": 10.688, "b": 7.427, "c": 7.182, "beta": 107.84}, "sites": [["Bi", "4i", 0.221, 0, 0.1466], ["Mo", "4i", 0.3649, 0, 0.7323], ["O", "4i", 0.307, 0, 0.4733], ["O", "4i", 0.4639, 0, 0.1924], ["O", "8j", 0.197, 0.3102, 0.1729], ["Br", "4i", 0.0085, 0, 0.7496]], "relaxed_in": "r²SCAN", "starting_structure": "a calculated one from the Alexandria database"}, "values": {"refractive_index_at_long_wavelengths": 2.17, "electronic_permittivity": 4.7, "refractive_index_at_589_nm": 2.25, "refractive_index_at_589_nm_by_polarisation": {"along b": 2.13, "along c": 2.27, "perpendicular to the bc plane": 2.36}, "birefringence_at_long_wavelengths": 0.2, "birefringence_at_589_nm": 0.231, "abbe_number": 19, "onset_of_direct_absorption_at_1_per_μm_eV": 3.96, "onset_above_band_gap_eV": 0.29, "onset_of_direct_absorption_at_10_per_μm_eV": 4.35, "direct_absorption_at_589_nm_per_μm": 0, "efficiency_of_an_ideal_solar_cell_0.5_μm_thick_by_direct_absorption_percent": 0.2}, "ground_state": {"method": "r²SCAN", "program": "dft", "energy_above_hull_meV_per_atom": 12, "magnetic_order": "none"}, "notes_on_the_results": {"notes": ["Every transition is moved up by 0.67 eV, which makes the least direct gap 3.67 eV, as in HSE06. That is also its band gap.", "The transition across r²SCAN's least direct gap, at the zone-boundary point k = (1, 0, 0), is forbidden or nearly so: its Kane energy 2|p|²/m is under 0.01 eV. The first transition at that point whose mean Kane energy is 1 eV or more lies 0.79 eV higher.", "Some polarisation reaches 1 per μm at 3.77 eV, and at 4.15 eV all of them do, a spread of 0.38 eV. The first polarisation lies nearly perpendicular to the ab plane and the last at 6° from a, 89° apart.", "Up to 11 eV, the mean ε₂, smoothed by 0.1 eV, has a peak of 8.4 at 6.2 eV.", "Spin–orbit coupling, which is left out, narrows the least direct gap by 0.54 eV, and may move the onsets by as much. A solar cell's efficiency could be far from this one.", "The remaining notes are on the crystal's structure and ground state.", "Without spin–orbit coupling, a wide gap in r²SCAN of an oxide of Bi is typically within about 10% of the measured edge of absorption."]}, "run_times": {"this_property": ["HSE06 single point with band energies (14 atoms, 3×3×3 k-mesh, bands at 6 k-points): 19 s on 16 vCPUs (Intel Xeon).", "r²SCAN single point with independent-particle optics (14 atoms, 75 k-points, 123 bands, k·p interpolation between the k-points): 63 s on 4 vCPUs (Intel Xeon).", "r²SCAN single point with independent-particle optics (14 atoms, 75 k-points, 1 k-point for the optics, 36 empty bands): 20 s on 4 vCPUs (Intel Xeon).", "Together these used 11 vCPU-minutes."]}}